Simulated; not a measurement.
{"formula": "InTa2S6", "space_group": "P-3m1", "property": "optical response and colour of a metal", "method": {"name": "r²SCAN", "program": "dft", "known_error": "In our tests on 21 metals, its reflectance near 633 nm missed the measured one by 4 percentage points in the median, but by 19 to 28 in copper, TiN and AuAl₂, and in an earlier test by 38 in VN."}, "notes": ["The spectrum is that of independent particles, without local fields or spin–orbit coupling. The free electrons' damping isn't calculated, but taken as 0.1 eV. The transitions between bands are smeared by 0.1 eV, and their lifetimes, which would smooth peaks and dips, are left out.", "A reflectance is a flat surface's at normal incidence, and the colour is that of its mirror reflection in daylight. They and ε are means over polarisations. The film is free-standing and has that mean ε, and the sunlight is AM1.5G. The sphere is far smaller than the wavelength, and a value for a range is a mean over photon energy. The dip is the lowest clear local minimum from 390 to 750 nm, and its place is only rough.", "The lowest plasmon is taken as the first energy at which ε₁ rises through zero with an ε₂ under 2, or under 5 if that zero is sharp. The strongest peak of energy loss can lie far higher. Over 8 eV ε₁ often grazes zero, so the plasmon can be many eV wide, and another zero could have counted. Its energy hasn't been tested against measurement."], "values": {"unscreened_plasma_energy_of_free_electrons_eV": 1.44, "least_unscreened_plasma_energy_over_polarisations_eV": 1.2, "polarisation_of_plasmon_and_onset": "across c", "lowest_plasmon_eV": 19.95, "interband_onset_eV": null, "reflectance_percent": {"450 nm": 40, "550 nm": 37, "633 nm": 34, "650 nm": 34}, "permittivity_at_633_nm": {"ε1": 8.7, "ε2": 8.7}, "dip_in_reflectance": {"wavelength_nm": 660, "reflectance_percent": 34}, "interband_ε2": {"0.5 eV": 10, "0.75 eV": 8.6, "1 eV": 7.1, "1.25 eV": 7.5, "1.5 eV": 11, "2 eV": 8.7, "3 eV": 8.5, "5 eV": 5.3}, "colour_CIELAB": {"L*": 67, "a*": -3, "b*": -4, "C*": 5}, "sunlight_absorbed_by_an_opaque_piece_percent": 64, "daylight_through_a_10_nm_film_percent": 38, "width_of_hyperbolic_range_eV": 0.0, "absorption_of_a_small_sphere_in_water_um2_per_um3": {"400 to 700 nm": 14, "700 to 1350 nm": 4.9}, "mean_interband_ε2_from_800_to_2500_nm": 8.4}, "structure": {"cell": {"a": 10.722, "c": 5.926}, "sites": [["In", "1a", 0, 0, 0], ["In", "2d", "1/3", "2/3", 0.4775], ["Ta", "6g", 0.344, 0, 0], ["S", "6i", 0.1208, 0.8792, 0.7697], ["S", "6i", 0.2135, 0.7865, 0.2417], ["S", "6i", 0.4522, 0.5478, 0.7488]], "relaxed_in": "r²SCAN", "starting_structure": "a calculated one from the Alexandria database"}, "ground_state": {"method": "r²SCAN", "program": "dft", "energy_above_hull_meV_per_atom": 54, "magnetic_order": "none"}, "notes_on_the_results": {"notes": ["The free electrons' plasma energy is 1.44 eV (1.5 across c and 1.2 along c). The plasmon is given for light polarised across c, where the crystal conducts best. That polarisation's ε₁ first rises through zero at 0.58 eV, but with an ε₂ of 12 that is too damped to count as a plasmon. The lowest zero that is sharp, or has little loss, is the plasmon at 19.95 eV.", "Up to 8 eV, the mean ε₂ of the transitions between bands has local peaks of 13 at 2.5 eV and 8.2 at 5.9 eV. For light polarised across c, the ε₂ of the transitions between bands is already over 1 at 0.3 eV, the lowest energy that is looked at, so no onset is given. A clear window, in which it stays under 1 just above the plasmon, is looked for only where the plasmon lies under 5 eV.", "At 633 nm, depending on the polarisation, it reflects 35% across c and 32% along c, a contrast of 3 points.", "Between 0.5 and 5 eV, a small sphere of it in water absorbs with its most prominent peak at 3.68 eV, where its cross-section for each volume is 39 μm² per μm³ and ε is 1.1 + 5.4i for the polarisation that absorbs most. The sphere's plasmon needs ε₁ near −3.5 and a small ε₂.", "From 7.16 eV to 7.85 eV, ε₁ is negative for one polarisation and positive for another, and that is the widest of several such stretches. But to count as hyperbolic it has to be larger in size than ε₂ in both, and no such range is 0.05 eV wide. Within that stretch it comes nearest at 7.36 eV, where ε is −0.43 + 5.6i across c and 1.8 + 6.9i along c."]}, "run_times": {"this_property": ["r²SCAN single point with independent-particle optics (27 atoms, 128 k-points, 309 bands, k·p interpolation between the k-points): 1.9 min on 16 vCPUs (Intel Xeon)."]}}